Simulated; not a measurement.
{"formula": "UO2", "space_group": "Fm-3m", "property": "relaxed structure and ground state", "method": {"name": "B3LYP", "program": "dft", "in_general": "The crystal is relaxed with density functional theory in a plane-wave PAW code, using B3LYP, a hybrid functional that was fitted to molecules, with a fifth of exact exchange, with spin. DFT starts from a learned potential's guess (PET-MAD or PET-OMat) where that lies near the starting structure, and from the starting structure too where the guess goes far. A few collinear magnetic orders are tried wherever a moment survives, and the relaxation keeps the starting symmetry unless such an order lowers it. All this is at 0 K, for perfectly ordered crystals, without zero-point energy, spin–orbit coupling, a Hubbard U or long-range dispersion forces. Here r²SCAN relaxes each crystal first and searches its magnetic orders. B3LYP then relaxes it again on a coarser k-mesh, and its energy is corrected to the usual mesh by the change that r²SCAN shows between the two. In HSE06, where we tested it, that leaves an error of about 2 meV per atom in an insulator, and up to 20 in a metal. Where both functionals give a crystal no moments and a gap of over 0.15 eV, and r²SCAN shows that the coarser mesh displaces its structure, that is corrected in the same way.", "caveats": ["Elemental U has several states of the f electrons in B3LYP, and we haven't checked that the lowest is found. So a formation energy is less sure than usual.", "The moments on uranium are the spins alone, without the orbital moment, which opposes the spin and is usually as large or larger. The real moments on uranium, and their order, may be quite different, or they may vanish."]}, "notes": ["The moments on uranium are the spins alone, without the orbital moment, which opposes the spin and is usually as large or larger. The real moments on uranium, and their order, may be quite different, or they may vanish.", "Uranium has no stable isotope, so this crystal is radioactive.", "Elemental U has several states of the f electrons in B3LYP, and we haven't checked that the lowest is found. So a formation energy is less sure than usual."], "values": {"volume_Å3_per_atom": 14.04, "density_g_per_cm3": 10.65, "formation_energy_eV_per_atom": -4.047, "band_gap_eV": 2.65, "least_direct_gap_eV": 2.65, "magnetic_order": "antiferromagnetic", "net_spin_moment_μB_per_formula_unit": 0.0, "largest_atomic_spin_moment_μB": 1.72}, "structure": {"cell": {"a": 5.523}, "sites": [["U", "4a", 0, 0, 0], ["O", "8c", 0.25, 0.25, 0.25]], "relaxed_in": "B3LYP", "starting_structure": "a measured one from the Crystallography Open Database", "before_relaxation": {"space_group": "Fm-3m", "cell": {"a": 5.468}, "sites": [["U", "4a", 0, 0, 0], ["O", "8c", 0.25, 0.25, 0.25]]}}, "measured": ["Measured at an unlisted temperature: a = 5.468 Å (Wyckoff, Crystal Structures, volume 1, 1963; COD 9009049). The relaxed volume is 3.0% larger."], "notes_on_the_results": {"notes": ["Relaxed UO₂: space group Fm-3m, 3 atoms in the primitive cell, 14.04 Å³ per atom, 10.65 g/cm³", "Neighbours: U has 8 O at 2.39 Å [UO₈ cube]. O has 4 U at 2.39 Å. The shortest U–U distance is 3.91 Å.", "Formation energy: −4.047 eV per atom, from α-U (space group Cmcm) and O₂ molecules.", "Magnetism: antiferromagnetic, with no net moment. Spins are opposed in half of the U–U pairs at 3.91 Å and in all at 5.52 Å. The spins form alternating (111) layers, 3.2 Å apart. The moments within atomic spheres, whose radii are about 0.4 of each atom's shortest bond and so grow with it, are U ±1.72 μB. r²SCAN searched the magnetic orders from 22 collinear starts, and its best with opposed spins was then relaxed in B3LYP, as were parallel spins. In B3LYP it lies 7.8 meV per U below them. In r²SCAN itself, the best order with opposed spins lies 7.9 meV per U below parallel spins.", "This state strains the crystal by up to 2.6%, which is averaged out in the structure above. Before that averaging, U has 8 O (4 at 2.35, 2 at 2.43 and 2 at 2.44 Å).", "r²SCAN had relaxed the crystal to 13.62 Å³ per atom.", "Band gap (B3LYP): 2.65 eV, direct. That is in the zone of the magnetic cell, which is twice as large as the crystal's primitive cell and folds its bands. On this structure r²SCAN's gap is 0.46 eV, and its least direct gap is 0.52 eV."]}, "run_times": {"this_calculation": ["r²SCAN single point, 34 runs: from 2 s (3 atoms, 432 k-points, light settings) to 77 s (6 atoms, 512 k-points, spin-polarised) on 4 vCPUs (AMD EPYC), summing to 9.1 min.", "r²SCAN single point (6 atoms, 512 k-points, spin-polarised): 91 s on 16 vCPUs (AMD EPYC).", "r²SCAN relaxation, 5 runs (spin-polarised): from 13 s (3 atoms, 1,024 k-points, 5 steps) to 65 s (3 atoms, 8×8×8 k-mesh, 10 steps) on 4 vCPUs (AMD EPYC), summing to 3.3 min.", "r²SCAN relaxation, 5 runs (spin-polarised): from 11 s (12 atoms, 147 k-points, 4 steps) to 4.8 min (6 atoms, 256 k-points, 11 steps) on 16 vCPUs, summing to 6.4 min.", "r²SCAN relaxation, with its SCF unconverged (6 atoms, 256 k-points, spin-polarised): 35 s on 16 vCPUs (Intel Xeon).", "B3LYP single point, 6 runs (spin-polarised): from 17 s (3 atoms, 6×6×6 k-mesh) to 3.3 min (6 atoms, 108 k-points) on 16 vCPUs, summing to 8.3 min.", "PBEsol+U single point, 7 runs (spin-polarised): from 1 s (3 atoms, 4×4×4 k-mesh) to 6 s (6 atoms, 32 k-points) on 4 vCPUs (AMD EPYC), summing to 22 s.", "PBEsol+U search for the lowest filling of the orbitals, 3 runs (spin-polarised, light settings): from 6 s (3 atoms, 4×4×4 k-mesh) to 11 s (6 atoms, 32 k-points) on 4 vCPUs (AMD EPYC), summing to 27 s.", "B3LYP relaxation, with its SCF unconverged, 2 runs (6 atoms, 108 k-points, spin-polarised): 13 to 21 s each on 16 vCPUs (AMD EPYC).", "B3LYP relaxation, 2 runs (spin-polarised): 91 s (3 atoms, 6×6×6 k-mesh, 6 steps) and 9.6 min (6 atoms, 108 k-points, 7 steps) on 16 vCPUs.", "r²SCAN single point with band energies (6 atoms, 500 k-points, bands at 393 k-points, spin-polarised): 19 s on 16 vCPUs (Intel Xeon).", "r²SCAN single point with band energies, 2 runs (6 atoms, 500 k-points, spin-polarised): 25 s (bands at 38 k-points) and 26 s (bands at 15 k-points) on 4 vCPUs (AMD EPYC).", "B3LYP single point with band energies, 2 runs (6 atoms, 100 k-points, bands at 4 k-points, spin-polarised): 1.7 to 3.0 min each on 16 vCPUs (Intel Xeon).", "Together these used 9.9 vCPU-hours."]}}